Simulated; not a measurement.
{"formula": "Sc7Sn3N2", "space_group": "Cmmm", "property": "Bader charges", "method": {"name": "r²SCAN, with Bader's analysis of the density", "program": "our DFT code", "known_error": "In our tests on over 100 crystals, our DFT code's and VASP's mean charges of an element differed by 0.01 e in the median, and by about 0.3 e at most, in perchlorates, where our DFT code's match a calculation with all the electrons."}, "notes": ["Sites are numbered by element in the order of the structure's list, and are given only where an element's atoms differ by 0.05 e or more.", "A Bader charge is not an oxidation state: in a salt it's usually smaller, and in an alloy it also counts how the atoms share the space.", "Our own script averages the atoms' charges, and gives any maximum of the density on a bond between two like atoms of a non-metal or metalloid to those atoms.", "Electrons between the atoms, as in an electride, count as an atom's unless the density has a maximum there.", "The values leave out spin–orbit coupling."], "caution": "The crystal's structure or ground state is in some doubt; see the notes after the results.", "structure": {"cell": {"a": 4.433, "b": 23.041, "c": 4.372}, "sites": [["Sc", "2a", 0, 0, 0], ["Sc", "4i", 0, 0.1969, 0], ["Sc", "4i", 0, 0.4022, 0], ["Sc", "4j", 0, 0.0967, 0.5], ["Sn", "2c", 0.5, 0, 0.5], ["Sn", "4j", 0, 0.3089, 0.5], ["N", "4i", 0, 0.0972, 0]], "relaxed_in": "r²SCAN", "starting_structure": "a calculated one from the Alexandria database"}, "values": {"mean_charges_e": {"Sc": 1.45, "Sn": -2.02, "N": -2.05}, "charges_of_unlike_sites_e": {"Sc1": 1.46, "Sc2": 1.4, "Sc3": 1.48, "Sc4": 1.47, "Sn1": -2.27, "Sn2": -1.89}, "mean_basin_volumes_Å3": {"Sc": 11.9, "Sn": 37.0, "N": 14.4}}, "ground_state": {"method": "r²SCAN", "program": "our DFT code", "energy_above_hull_meV_per_atom": 53, "magnetic_order": "ferromagnetic", "kind_of_order_is_decided_in_this_method": false}, "notes_on_the_results": {"notes": ["The remaining notes are on the crystal's structure and ground state.", "Another structure of this formula, one from Alexandria in space group I4/mmm, lies 38 meV per atom below the crystal.", "The magnetic order is undecided, since the lowest states are too close to rank with confidence. DFT often gives a metal weak moments that the real one lacks, so this one's may not be real."]}, "run_times": {"this_property": ["Our DFT code, r²SCAN single point with Bader charges (12 atoms, 480 k-points, spin-polarised): 52 s on 16 vCPUs (AMD EPYC)."]}}